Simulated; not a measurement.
{"formula": "Cs3P2Cl9", "space_group": "P-3m1", "property": "refractive index and optical absorption", "method": {"name": "r²SCAN+rVV10 by independent particles, moved to HSE06's gap, without excitons, local fields, phonons or spin–orbit coupling", "program": "dft", "known_error": "In our tests on 54 crystals with direct gaps over 1.2 eV, it missed the refractive index measured below the gap by 3% on average, while Abbe numbers were about a quarter too high, and absorption near the edge was often only half the measured."}, "notes": ["The onsets share the error of HSE06's gap. In our tests on 150 semiconductors to which it gave 1 to 4 eV, HSE06 missed the measured gap by 0.3 eV on average, and was up to about 1 eV too narrow in ionic ones.", "The remaining notes are on the crystal's structure and ground state.", "The gap of a halide in r²SCAN+rVV10 is typically 25 to 35% too narrow, by our tests."], "values": {"refractive_index_at_long_wavelengths": 2.06, "electronic_permittivity": 4.23, "refractive_index_at_589_nm": 2.21, "refractive_index_at_589_nm_by_polarisation": {"across c": 2.22, "along c": 2.19}, "birefringence_at_long_wavelengths": 0.011, "birefringence_at_589_nm": 0.026, "abbe_number": 7.2, "onset_of_direct_absorption_at_1_per_μm_eV": 2.84, "onset_above_band_gap_eV": 0.1, "onset_of_direct_absorption_at_10_per_μm_eV": 3.1, "direct_absorption_at_589_nm_per_μm": 0, "efficiency_of_an_ideal_solar_cell_0.5_μm_thick_by_direct_absorption_percent": 6.1}, "structure": {"cell": {"a": 7.264, "c": 8.779}, "sites": [["Cs", "1a", 0, 0, 0], ["Cs", "2d", "1/3", "2/3", 0.3159], ["P", "2d", "1/3", "2/3", 0.8102], ["Cl", "3e", 0.5, 0, 0], ["Cl", "6i", 0.1846, 0.8154, 0.6728]], "relaxed_in": "r²SCAN+rVV10", "starting_structure": "a calculated one, made by putting other elements into a structure from the Materials Project or the Crystallography Open Database and relaxing it with the learned potential PET-OMat"}, "ground_state": {"method": "r²SCAN+rVV10", "program": "dft", "energy_above_hull_meV_per_atom": 0, "magnetic_order": "none"}, "notes_on_the_results": {"notes": ["Every transition is moved up by 0.59 eV, which makes the least direct gap 2.80 eV, as in HSE06. The band gap in HSE06 is 2.75 eV, and without phonons nothing is absorbed between the two.", "The transition across r²SCAN+rVV10's least direct gap, at Γ, is allowed: its Kane energy 2|p|²/m is 1.75 eV, as a mean over polarisations (0.00 across c and 5.2 along c).", "Some polarisation reaches 1 per μm at 2.80 eV, and at 3.03 eV all of them do, a spread of 0.23 eV. By axis, it is first reached at 3.03 eV across c and 2.80 eV along c.", "Up to 10 eV, the mean ε₂, smoothed by 0.1 eV, has peaks of 4.9 at 3.6 eV, 2.7 at 4.8 eV and 3.0 at 6.4 eV.", "Sunlight (AM1.5G) offers 3.5 mA/cm² above the band gap of 2.75 eV, of which a film 500 nm thick on a mirror, with no reflection at its front, absorbs 2.7 by direct transitions. With only the radiative loss of a perfect absorber with that gap, a film's efficiency would be 6.1%."]}, "run_times": {"this_property": ["HSE06 single point with band energies (14 atoms, 36 k-points, bands at 3 k-points): 21 s on 16 vCPUs (Intel Xeon).", "r²SCAN+rVV10 single point with independent-particle optics (14 atoms, 4×4×4 k-mesh, 122 bands, k·p interpolation between the k-points): 65 s on 4 vCPUs (Intel Xeon).", "r²SCAN+rVV10 single point with independent-particle optics (14 atoms, 4×4×4 k-mesh, 1 k-point for the optics, 27 empty bands): 35 s on 4 vCPUs (Intel Xeon).", "Together these used 12 vCPU-minutes."]}}